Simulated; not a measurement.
{"formula": "MnBr2F8", "space_group": "P-1", "property": "refractive index and optical absorption", "method": {"name": "r²SCAN+rVV10 by independent particles, moved to HSE06's gap, without excitons, local fields, phonons or spin–orbit coupling", "program": "dft", "known_error": "We have no test on magnets, and in our tests on 54 other crystals with direct gaps over 1.2 eV, it missed the refractive index measured below the gap by 3% on average."}, "notes": ["In a magnet one shift for all transitions is crude, and those within an ion's own shell, which colour many such crystals, are missing. Local fields would lower the index and the absorption most for light polarised perpendicular to its chains.", "The onsets share the error of HSE06's gap. In our tests on 44 magnetic insulators of 3d metals, HSE06 missed the measured gap, mostly an edge of absorption, by 0.7 eV on average, and was usually too wide.", "Coordinates of k are in the reciprocal axes of the conventional cell.", "The remaining notes are on the crystal's structure and ground state.", "Without a U, the gap in r²SCAN+rVV10 of a compound with moments on an open d shell can be several times too narrow.", "r²SCAN+rVV10 can choose the wrong magnetic order, or give one to a crystal that really has none."], "caution": "The crystal's structure or ground state is in some doubt; see the notes after the results.", "values": {"refractive_index_at_long_wavelengths": 2.03, "electronic_permittivity": 4.12, "refractive_index_at_589_nm": 2.23, "refractive_index_at_589_nm_by_polarisation": {"at 26° from b": 1.6, "at 20° from c": 2.15, "at 40° from a": 2.79}, "birefringence_at_long_wavelengths": 0.827, "birefringence_at_589_nm": 1.186, "abbe_number": null, "onset_of_direct_absorption_at_1_per_μm_eV": 2.74, "onset_above_band_gap_eV": 0.75, "onset_of_direct_absorption_at_10_per_μm_eV": 2.85, "direct_absorption_at_589_nm_per_μm": 0, "efficiency_of_an_ideal_solar_cell_0.5_μm_thick_by_direct_absorption_percent": 5.4}, "structure": {"cell": {"a": 4.889, "b": 5.565, "c": 6.452, "alpha": 112.21, "beta": 96.29, "gamma": 98.89}, "sites": [["Mn", "1a", 0, 0, 0], ["Br", "2i", 0.2442, 0.201, 0.5755], ["F", "2i", 0.1606, 0.7694, 0.8077], ["F", "2i", 0.2002, 0.2982, 0.8751], ["F", "2i", 0.2968, 0.0646, 0.2472], ["F", "2i", 0.3756, 0.6063, 0.3371]], "relaxed_in": "r²SCAN+rVV10", "starting_structure": "a calculated one from the Alexandria database"}, "ground_state": {"method": "r²SCAN+rVV10", "program": "dft", "energy_above_hull_meV_per_atom": 225, "magnetic_order": "ferromagnetic", "kind_of_order_is_decided_in_this_method": false}, "notes_on_the_results": {"notes": ["Every transition is moved up by 0.81 eV, which makes the least direct gap 2.74 eV, as in HSE06. The band gap in HSE06 is 2.00 eV, and without a phonon or the flip of a spin nothing is absorbed between the two.", "The transition across r²SCAN+rVV10's least direct gap, at a point near k = (−0.33, 0.18, 0.13), is weak: its Kane energy 2|p|²/m is 0.05 eV, as a mean over polarisations. The first transition at that point whose mean Kane energy is 1 eV or more lies 0.45 eV higher.", "Some polarisation reaches 1 per μm at 2.74 eV, and at 2.90 eV all of them do, a spread of 0.16 eV. The first polarisation lies at 39° from b and the last at 33° from b, 71° apart.", "Up to 10 eV, the mean ε₂, smoothed by 0.1 eV, has 5 peaks, of which the lowest in energy and the most prominent are 7.7 at 3.3 eV, 3.0 at 4.5 eV, 5.3 at 7.0 eV and 5.0 at 7.4 eV.", "The mean index rises by 0.2802 from 656 to 486 nm, for an Abbe number of 4.4, which doesn't count, since the crystal absorbs at or near those wavelengths.", "Sunlight (AM1.5G) offers 14.6 mA/cm² above the band gap of 2.00 eV, of which a film 500 nm thick on a mirror, with no reflection at its front, absorbs 3.6 by direct transitions. With only the radiative loss of a perfect absorber with that gap, a film's efficiency would be 5.4%.", "The remaining notes are on the crystal's structure and ground state.", "The crystal's relaxation moved far from the starting structure.", "The magnetic order is undecided, since the lowest states are too close to rank with confidence."]}, "run_times": {"this_property": ["HSE06 single point with band energies (11 atoms, 45 k-points, bands at 11 k-points, spin-polarised): 37 s on 16 vCPUs (Intel Xeon).", "r²SCAN+rVV10 single point with independent-particle optics (11 atoms, 288 k-points, 85 bands, k·p interpolation between the k-points, spin-polarised): 60 s on 16 vCPUs (Intel Xeon).", "r²SCAN+rVV10 single point with independent-particle optics (11 atoms, 288 k-points, 1 k-point for the optics, 22 empty bands, spin-polarised): 50 s on 16 vCPUs (Intel Xeon).", "Together these used 39 vCPU-minutes."]}}